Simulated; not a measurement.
{"formula": "Fe2(C2O4)(HPO4)2·2H2O", "space_group": "P-1", "property": "magnetic ordering temperature, exchange couplings and magnons", "method": {"name": "r²SCAN+U+rVV10 (U = 2.5 eV on Fe) fit to collinear orders' energies, with a classical Monte Carlo", "program": "The DFT code and UppASD 6.0.2", "known_error": "On oxides and fluorides with a U it was mostly too low, and came within a quarter of the measured ordering temperature for 7 of 9 in our first test but only 1 of 11 in a second, where it gave 0.1 to 2 times the measured one, and it was far too high for a ferromagnetic iodide."}, "notes": ["These values belong to the calculated collinear order, which may well not be the real one, and another order would have others.", "The couplings are from the energies of collinear orders, with the relaxed crystal held. 24 runs were made, in cells of up to 52 atoms. The k-meshes have 16 to 40 points.", "The model leaves out anisotropy, which can hold a collinear order against a small gain.", "The Curie–Weiss temperature is much rougher than an ordering temperature, and can have the wrong sign where couplings compete.", "A coupling's neighbours are the number of such pairs that an atom of its first site has, on average.", "With the same couplings, quantum spins S would have mean-field and Curie–Weiss temperatures (S + 1)/S times as large as these classical ones.", "With a U the couplings and magnons may still be too strong. Classical spins order too low, which can hide that in the temperature.", "The remaining notes are on the crystal's structure and ground state.", "In our tests on oxides, the gap in r²SCAN with a U missed measured ones by 0.5 eV on average, and was about as often too wide as too narrow.", "r²SCAN+U+rVV10 can choose the wrong magnetic order, or give one to a crystal that really has none."], "caution": "Some of these results are doubtful; see the notes after them.", "values": {"neel_temperature_K": 8.5, "mean_field_temperature_K": 48, "curie_weiss_temperature_K": -58, "model_keeps_the_order": false, "magnon_bandwidth_meV": null, "mean_spins_with_what_they_induce_μB": {"Fe": 5.0}, "chief_couplings": [{"pair": "Fe–Fe", "distance_Å": 4.69, "neighbours": 1, "spins": "opposed", "J_meV": -1.7}, {"pair": "Fe–Fe", "distance_Å": 4.99, "neighbours": 2, "spins": "parallel", "J_meV": -0.6}, {"pair": "Fe–Fe", "distance_Å": 5.14, "neighbours": 1, "spins": "opposed", "J_meV": -2.3}, {"pair": "Fe–Fe", "distance_Å": 5.16, "neighbours": 1, "spins": "opposed", "J_meV": -0.26}, {"pair": "Fe–Fe", "distance_Å": 5.49, "neighbours": 1, "spins": "opposed", "J_meV": -9.3}, {"pair": "Fe–Fe", "distance_Å": 6.14, "neighbours": 1, "spins": "opposed", "J_meV": -0.02}, {"pair": "Fe–Fe", "distance_Å": 6.22, "neighbours": 1, "spins": "opposed", "J_meV": -0.02}, {"pair": "Fe–Fe", "distance_Å": 7.06, "neighbours": 1, "spins": "opposed", "J_meV": -0.07}, {"pair": "Fe–Fe", "distance_Å": 7.55, "neighbours": 2, "spins": "parallel", "J_meV": -0.08}, {"pair": "Fe–Fe", "distance_Å": 7.57, "neighbours": 2, "spins": "parallel", "J_meV": -0.02}]}, "structure": {"cell": {"a": 4.989, "b": 7.555, "c": 7.571, "alpha": 96.14, "beta": 101.17, "gamma": 107.08}, "sites": [["Fe", "2i", 0.0369, 0.256, 0.2974], ["H", "2i", 0.2521, 0.0823, 0.607], ["H", "2i", 0.253, 0.4009, 0.9787], ["H", "2i", 0.4534, 0.9617, 0.671], ["C", "2i", 0.1251, 0.9735, 0.0533], ["P", "2i", 0.3564, 0.4553, 0.712], ["O", "2i", 0.2039, 0.8529, 0.9715], ["O", "2i", 0.2121, 0.6018, 0.6718], ["O", "2i", 0.2293, 0.0584, 0.2161], ["O", "2i", 0.229, 0.3375, 0.8521], ["O", "2i", 0.2529, 0.9545, 0.6183], ["O", "2i", 0.2973, 0.3077, 0.5418], ["O", "2i", 0.3174, 0.4509, 0.2065]], "relaxed_in": "r²SCAN+U+rVV10 (U = 2.5 eV on Fe)", "starting_structure": "a measured one from the Crystallography Open Database"}, "ground_state": {"method": "r²SCAN+U+rVV10", "program": "dft", "energy_above_hull_meV_per_atom": 31, "magnetic_order": "antiferromagnetic"}, "notes_on_the_results": {"notes": ["They are fitted to E = −Σ J e·e over pairs of unit vectors, so a positive J favours parallel spins. There are 13 couplings, out to 8.2 Å, which take in those of longer bonds. Of the couplings, 3 are too small to tell from none, and taken as none. The fit has no separate term for one bond within that reach. The fit misses the energies by 0.02 meV per spin, where those energies span 14 meV per spin.", "All of one atom's couplings add up to: Fe +12.3 meV. In such a sum each counts as positive where it favours this order. In the model, parallel spins lie 14 meV per spin above this order, with the structure held.", "Cooled in UppASD, the model ends in a spiral or canted state, 0.04 meV per spin below this order. That gain is 0.7% of the cooled state's energy. In that state the Fe–Fe pairs at 4.69 Å that are opposed in this order have a mean cosine of −0.77, and the Fe–Fe pairs at 4.99 Å that are parallel in this order have a mean cosine of +0.31.", "In a classical Monte Carlo (UppASD) the cooled state orders at 8.5 K, against 48 K in mean field. That state isn't the collinear order that was calculated, but is nearly level with it and has no net moment either, so its temperatures are taken for the crystal's."]}, "run_times": {"this_property": ["r²SCAN+U+rVV10 single point, 24 runs (spin-polarised): from 9 s (26 atoms, 40 k-points) to 32 s (52 atoms, 24 k-points) on 16 vCPUs (AMD EPYC), summing to 6.5 min.", "UppASD, classical Heisenberg Monte Carlo temperature scan with the model's ground state (2 spins and 13 couplings per cell, supercells of some thousands of spins): 67 s on 16 vCPUs (Intel Xeon).", "Together these used 2.0 vCPU-hours."]}}